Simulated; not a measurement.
{"formula": "Sb2S3", "space_group": "C2/m", "property": "point defect", "of": {"defect": "interstitial H"}, "method": {"name": "HSE06 supercell at one k-point, with the atoms held where r²SCAN+rVV10 left them after a search in PBEsol, and corrected for its size", "program": "VASP 6.6.1, with our DFT code for the band gap and the permittivities, and pydefect 0.10.1 for the correction", "known_error": "Hydrogen's levels were 0.09 eV from measured ones on average in eight semiconductors."}, "notes": ["Charges from +1 to −1 were calculated, in a supercell of 50 atoms whose images lie 11.2 Å apart. There, at one mean-value k-point, away from Γ, VASP relaxed twelve defect structures with PBEsol, and then, with r²SCAN+rVV10, the best at each charge that the defect held. A relaxation stops, often at its first step in the second functional, once it is predicted to gain under 4 meV more in the first or 8 meV in the second, and that gain is counted. One that runs out of steps may have up to 50 meV left. The size correction (after Kumagai and Oba) uses a static permittivity of 9 to 70 by axis.", "Only its likeliest places were calculated, so a lower one may have been missed. Only the nearest neighbours are listed, so longer bonds may be left out.", "The remaining notes are on the crystal's structure and ground state.", "The gap in r²SCAN+rVV10 is typically 20 to 30% too narrow, by our tests."], "caution": "The crystal's structure or ground state is in some doubt; see the notes after the results.", "values": {"host_band_gap_eV": 1.61, "stable_charges": [1, -1], "transition_levels": [{"charges": "+1/-1", "above_valence_band_eV": 1.24, "below_conduction_band_eV": 0.36}]}, "structure": {"cell": {"a": 13.762, "b": 3.805, "c": 11.176, "beta": 80.95}, "sites": [["Sb", "4i", 0.1284, 0, 0.4894], ["Sb", "4i", 0.2847, 0, 0.8319], ["S", "4i", 0.1342, 0, 1.0729], ["S", "4i", 0.2925, 0, 0.3682], ["S", "4i", 0.4263, 0, 0.6556]], "relaxed_in": "r²SCAN+rVV10", "starting_structure": "a guess, made by putting other elements into a known structure and scaling its cell"}, "ground_state": {"method": "r²SCAN+rVV10", "program": "our DFT code", "energy_above_hull_meV_per_atom": 50, "magnetic_order": "none"}, "notes_on_the_results": {"notes": ["VASP then ran HSE06 on three of the defect's structures and on the perfect cell, with the atoms held. Those are the states that were stable in r²SCAN or might become so, and the hybrid hasn't tested any other charge. The valence-band top is the perfect cell's highest level, moved by r²SCAN's step from its k-point to the true top, and the gap of 1.6 eV is HSE06's by our DFT code. These values leave out spin–orbit coupling, which narrows the ground state's gap by 0.04 eV.", "As the Fermi level rises through the gap, the defect's charge goes from +1 to −1. (+1/−1) lies 1.24 eV above the valence-band top and 0.36 eV below the conduction-band bottom. It takes more than one electron at once (negative U), and there the charge 0 lies 0.36 eV higher by a hydrogen-like estimate.", "Counting from the valence-band top, the study from r²SCAN+rVV10's energies, in the same gap, has (+1/−1) at 1.21 eV.", "At a charge of +1, it has 1 S at 1.35 Å. At a charge of −1, it has 1 Sb at 1.76 Å, and one Sb atom has moved 0.9 Å towards it.", "The remaining notes are on the crystal's structure and ground state.", "The crystal's relaxation moved far from the starting structure.", "Started from a learned potential's guess instead, DFT relaxes the crystal into another form, with space group C2/m and 26.08 Å³ per atom, which is 12 meV per atom lower.", "The crystal lies 50 meV per atom above another structure of this formula, one from the Materials Project in space group Pnma."]}, "run_times": {"this_property": ["Our DFT code, r²SCAN single point, 2 runs (10 atoms): 7 s (36 k-points) and 14 s (144 k-points) on 4 vCPUs (AMD EPYC).", "Our DFT code, r²SCAN single point with band energies (10 atoms, 36 k-points, bands at 98 k-points): 6 s on 16 vCPUs (AMD EPYC).", "Our DFT code, r²SCAN single point with band energies, 2 runs (10 atoms, 36 k-points): 9 s (bands at 15 k-points) and 12 s (bands at 31 k-points) on 4 vCPUs (AMD EPYC).", "Our DFT code, HSE06 single point with band energies (10 atoms, 60 k-points, bands at 3 k-points): 2.5 min on 16 vCPUs (AMD EPYC).", "Our DFT code, r²SCAN single point with band energies (10 atoms, 96 k-points, bands at 4 k-points): 12 s on 4 vCPUs (Intel Xeon).", "Our DFT code, r²SCAN DFPT Γ-point phonons, permittivity and Born charges with their ground state (10 atoms, 96 k-points, further k-points of its own for the field's response): 47 s on 16 vCPUs (AMD EPYC).", "Our DFT code, r²SCAN DFPT Γ-point phonons with their ground state (10 atoms, 405 k-points): 82 s on 16 vCPUs (AMD EPYC).", "pydefect, finite-size charge corrections, 14 runs: 2 to 3 s each on 4 vCPUs (AMD EPYC), summing to 31 s.", "Its runs, timed or not, include those on the perfect crystal, and the semilocal search for the defect's structures."]}}